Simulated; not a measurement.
{"formula": "La4MgCo", "space_group": "F-43m", "property": "surface energy and work function", "of": {"face": "(1 0 0)", "terminations": ["half a plane of Mg, with La at 0.26 Å beneath it as cut", "half a plane of Mg, with 2 Co at 0.88 Å beneath it as cut"]}, "method": {"name": "r²SCAN on a slab", "program": "dft", "known_error": "In our r²SCAN tests, work functions were 0.2 eV too low on average and up to 0.7 (37 faces of 16 crystals), and five elements' mean surface energies within 21% of measurement; compounds' are untested."}, "notes": ["The slab has no spin, so any moment that Co would take up at the face is left out.", "The surface stress is rough: in our test on one face of a metal, it went from 0.8 to 1.9 N/m with the mesh and the thickness.", "The cut leaves half of one plane on each side, and a face that ends in a whole plane can have very different values.", "The cut breaks 17.9 La–La (3.59 to 3.84 Å), 10.9 La–Mg (3.47 to 3.68 Å), 6.0 La–Co (2.89 to 3.58 Å) and 2.0 Mg–Mg (3.11 Å) bonds per nm², for the two new faces together.", "The slab's two sides differ, so its energy and stress are their means, and any pair of numbers is in the order of the terminations.", "The slab is bare and stoichiometric. A learned potential (PET-OMat) chose its cut and starting positions, from which r²SCAN relaxed it, with its middle held. A reconstruction may have been missed, and no other thickness was tried.", "The remaining notes are on the crystal's structure and ground state.", "r²SCAN puts the magnetic metals Cr, Fe and Co too low in energy beside many of their compounds, so one that has been made can seem unstable, most of all where that element is among its competing phases."], "values": {"mean_surface_energy_J_per_m2": 0.84, "work_function_eV": [2.99, 3.18], "mean_tensile_surface_stress_averaged_over_directions_N_per_m": 0.2, "outer_atoms_move_out_from_slab_middle_A": [{"Mg": -0.09}, {"Mg": -0.13}]}, "structure": {"cell": {"a": 14.185}, "sites": [["La", "16e", 0.0933, 0.0933, 0.0933], ["La", "24f", 0.3089, 0, 0], ["La", "24g", 0.5624, 0.25, 0.25], ["Mg", "16e", 0.3275, 0.3275, 0.3275], ["Co", "16e", 0.8898, 0.8898, 0.8898]], "relaxed_in": "r²SCAN", "starting_structure": "a calculated one from the Materials Project", "slab": {"atoms": 96, "thickness_A": 14.2, "surface_cell": {"a": 10.03, "b": 20.06, "gamma": 90.0}}}, "ground_state": {"method": "r²SCAN", "program": "dft", "energy_above_hull_meV_per_atom": 19, "magnetic_order": "none"}, "notes_on_the_results": {"notes": ["Another cut of this face gives 0.82 J/m², as the mean of its two sides."]}, "run_times": {"this_property": ["The learned potential PET-OMat, first guess at the structure, which DFT may not use (24 atoms): 8 s on 4 vCPUs (AMD EPYC).", "The learned potential PET-OMat, screening and relaxations of candidate slabs, 3 runs (at most 112 atoms): from 53 s (1 face) to 3.9 min (8 faces) on 16 vCPUs, summing to 6.3 min.", "r²SCAN relaxation in a fixed cell, 6 runs (cell with vacuum): from 2.2 min (48 atoms, 16 k-points, 6 steps) to 15 min (96 atoms, 8 k-points, 9 steps) on 16 vCPUs (Intel Xeon), summing to 49 min.", "r²SCAN single point, 10 runs: from 2.4 min (48 atoms, 36 k-points, cell with vacuum) to 10 min (48 atoms, 180 k-points) on 16 vCPUs, summing to 57 min.", "Together these used 30 vCPU-hours.", "These runs were for 6 cuts of its faces together."]}}